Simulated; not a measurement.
{"formula": "Ca2AgIrO6", "space_group": "P1", "property": "electric field gradients and quadrupole couplings", "method": {"name": "r²SCAN", "program": "dft", "known_error": "These runs use the DFT code's usual PAW data, as the ground state did."}, "notes": ["The gradients are for atoms at rest. Vzz is the tensor's principal value of largest size. A coupling is the size of eQVzz/h, for the isotope's tabulated quadrupole moment Q (Stone, IAEA, INDC(NDS)-0833, 2021). A site's number counts its element's sites in the structure's order.", "Spin–orbit coupling is left out, which can move the gradients at and beside Ir. In our tests it moved some heavy elements' by next to nothing, and Bi's in Bi₂Se₃ by over half.", "The gradients are those of the magnetic state, whose order, uneven filling of the orbitals or slight distortion can give a site a gradient or an asymmetry that the structure's symmetry forbids. Where it makes a site's atoms differ, the largest is given. An NQR line leaves out the hyperfine field of that order, which would split it.", "The gradient at Ir depends on how its open d shell is filled, which spin–orbit coupling, left out here, can change. In our tests on four salts of Fe with nearly degenerate d orbitals, the splittings were mostly 1.6 to 3 times too large.", "The remaining notes are on the crystal's structure and ground state.", "The magnetic orders were compared without spin–orbit coupling, which is strong on Ir, and can change which is lowest.", "r²SCAN can choose the wrong magnetic order, or give one to a crystal that really has none."], "caution": "The crystal's structure or ground state is in some doubt; see the notes after the results.", "values": {"sites": {"Ag": {"Vzz_1e21_V_per_m2": -7.83, "asymmetry": 0.32}, "Ca1": {"Vzz_1e21_V_per_m2": 3.95, "asymmetry": 0.16, "isotope": "43Ca", "quadrupole_coupling_size_MHz": 3.89, "highest_NQR_line_MHz": 0.832}, "Ca2": {"Vzz_1e21_V_per_m2": -2.31, "asymmetry": 0.71, "isotope": "43Ca", "quadrupole_coupling_size_MHz": 2.28, "highest_NQR_line_MHz": 0.463}, "Ir": {"Vzz_1e21_V_per_m2": -12.0, "asymmetry": 0.43, "Vzz_axis": "towards a neighbouring O", "isotope": "191Ir", "quadrupole_coupling_size_MHz": 237, "highest_NQR_line_MHz": 122}, "O1": {"Vzz_1e21_V_per_m2": 6.1, "asymmetry": 0.39, "isotope": "17O", "quadrupole_coupling_size_MHz": 3.78, "highest_NQR_line_MHz": 1.1}, "O2": {"Vzz_1e21_V_per_m2": 11.0, "asymmetry": 0.63, "isotope": "17O", "quadrupole_coupling_size_MHz": 6.81, "highest_NQR_line_MHz": 1.92}, "O3": {"Vzz_1e21_V_per_m2": 9.39, "asymmetry": 0.34, "isotope": "17O", "quadrupole_coupling_size_MHz": 5.81, "highest_NQR_line_MHz": 1.71}, "O4": {"Vzz_1e21_V_per_m2": 11.1, "asymmetry": 0.49, "isotope": "17O", "quadrupole_coupling_size_MHz": 6.86, "highest_NQR_line_MHz": 1.97}, "O5": {"Vzz_1e21_V_per_m2": 9.36, "asymmetry": 0.58, "isotope": "17O", "quadrupole_coupling_size_MHz": 5.79, "highest_NQR_line_MHz": 1.64}, "O6": {"Vzz_1e21_V_per_m2": 8.72, "asymmetry": 0.33, "isotope": "17O", "quadrupole_coupling_size_MHz": 5.4, "highest_NQR_line_MHz": 1.59}}}, "structure": {"cell": {"a": 5.47, "b": 5.546, "c": 5.719, "alpha": 61.97, "beta": 61.86, "gamma": 89.99}, "sites": [["Ag", "1a", 0, 0, 0], ["Ca", "1a", 0.2364, 0.6761, 0.5318], ["Ca", "1a", 0.7299, 0.19, 0.5286], ["Ir", "1a", 0.5153, 0.5344, 0.9658], ["O", "1a", 0.2011, 0.336, 0.3859], ["O", "1a", 0.3114, 0.8035, 0.8195], ["O", "1a", 0.3832, 0.3206, 0.8428], ["O", "1a", 0.6303, 0.8058, 0.0465], ["O", "1a", 0.7727, 0.3271, 0.0497], ["O", "1a", 0.8384, 0.7751, 0.5364]], "relaxed_in": "r²SCAN", "starting_structure": "a calculated one from the Alexandria database"}, "ground_state": {"method": "r²SCAN", "program": "dft", "energy_above_hull_meV_per_atom": 57, "magnetic_order": "antiferromagnetic", "kind_of_order_is_decided_in_this_method": false}, "notes_on_the_results": {"notes": ["By Löwdin's projections in the DFT code, Ir's d orbitals hold 6.56 electrons, and dxy + dx²−y² − (dxz + dyz)/2 − dz² is 0.00, with z along the axis of Vzz. These counts move charge from anions to cations, so they compare only between sites with like neighbours, and to about 0.03 electron. A positive imbalance makes Vzz more positive, but uneven p orbitals, which aren't counted, often outweigh it.", "The gradient at Ir is less sure than the known error says.", "The remaining notes are on the crystal's structure and ground state.", "The crystal's relaxation began in space group R3 with 10 atoms in the primitive cell, and didn't keep that symmetry.", "The magnetic order is undecided, since the states that were compared may fill their orbitals differently.", "Against the structure on which the magnetic orders were first compared, the lowest one's relaxation strains the crystal by up to 5.9% and shifts atoms by up to 0.12 Å.", "Without a U, the gap in r²SCAN of a compound with moments on an open d shell can be several times too narrow."]}, "run_times": {"this_property": ["r²SCAN single point with electric field gradients (20 atoms, 392 k-points, spin-polarised): 96 s on 16 vCPUs (Intel Xeon).", "r²SCAN single point (20 atoms, 392 k-points, spin-polarised): 4.6 min on 16 vCPUs (AMD EPYC).", "Together these used 99 vCPU-minutes."]}}